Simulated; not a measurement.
{"formula": "Sc2Te", "space_group": "Pnma", "property": "phonon spectrum", "method": {"name": "harmonic phonons by finite displacements in r²SCAN", "program": "The DFT code for the forces and phonopy 4.13 for the interpolation, with our own scripts for the force constants and sums", "known_error": "In our tests on crystals that r²SCAN makes metals without moments, the entropy at 298 K was typically 2% from the measured one and at worst 13% too low (13 crystals), the highest optical frequency at Γ, without any longitudinal shift, typically 4% and at worst 14% (14), and the zone's boundary wasn't tested."}, "notes": ["The force constants are from frozen waves at 8 distinct wavevectors, on a superlattice that is at least 7 Å across. The softest waves were calculated again with more k-points.", "The electrons are smeared by 0.15 eV, which weakens any anomaly that comes from the Fermi surface.", "On a superlattice under 10 Å across the displacements may be off by 5% or more, since it has few of the long waves on which they rest.", "The sums over the modes are given whether or not the crystal survives to each temperature, and leave out anharmonicity, thermal expansion and the electrons' part.", "The k-points can move a metal's low modes far: in our tests a denser mesh raised one by half in one metal, and made a large imaginary one real in another.", "An instability that the Fermi surface causes between the calculated wavevectors could be missed, as could a weak one to a uniform strain.", "The Debye temperature is that of a Debye spectrum with the same mean frequency, and can lie far from the usual one, which rests on the sound waves.", "The dispersion's lines are in the reciprocal axes of the conventional cell, and run from Γ up to the wave that doubles the primitive cell. A point with * is interpolated, which is least sure for the lowest branches, and can make a real mode imaginary. On a superlattice under 10 Å across, a low mode with * can be off by half or more, as one was in our test of HfVGe. Only the lowest and the highest modes are listed, and … stands for the rest.", "Wavevectors q are in the reciprocal axes of the conventional cell.", "The values leave out spin–orbit coupling."], "structure": {"cell": {"a": 20.206, "b": 3.945, "c": 10.707}, "sites": [["Sc", "4c", 0.0091, 0.25, 0.1058], ["Sc", "4c", 0.1072, 0.25, 0.8401], ["Sc", "4c", 0.1642, 0.25, 0.5334], ["Sc", "4c", 0.2716, 0.25, 0.2535], ["Sc", "4c", 0.3633, 0.25, 0.5685], ["Sc", "4c", 0.4683, 0.25, 0.8795], ["Te", "4c", 0.1254, 0.25, 0.2764], ["Te", "4c", 0.2351, 0.25, 0.9685], ["Te", "4c", 0.4248, 0.25, 0.1435]], "relaxed_in": "r²SCAN", "starting_structure": "a calculated one from the Materials Project"}, "values": {"has_imaginary_modes": false, "highest_frequency_cm-1": 246, "optical_frequencies_at_gamma_cm-1": [42, 44, 52, 59, 59, 65, 70, 71, 73, 77, 77, 80, 80, 83, 88, 89, 90, 92, 92, 94, 95, 97, 102, 103, 103, 106, 108, 110, 110, 118, 119, 120, 121, 130, 134, 143, 146, 146, 148, 151, 151, 156, 157, 160, 161, 162, 163, 166, 167, 171, 171, 173, 174, 175, 177, 180, 180, 187, 191, 193, 193, 194, 195, 195, 196, 198, 198, 200, 200, 201, 201, 202, 205, 205, 206, 206, 209, 210, 210, 210, 211, 211, 213, 217, 218, 218, 219, 219, 220, 220, 223, 227, 227, 228, 231, 233, 233, 234, 234, 239, 239, 243, 244, 246, 246], "frequencies_at_zone_boundary_cm-1": {"q = (1/2, 0, 0)": [22, 22, 28, 28, 37, 37, 60, 60, 68, 68, 77, 77, 78, 78, 79, 79, 80, 80, 90, 90, 93, 93, 94, 94, 100, 100, 102, 102, 108, 108, 115, 115, 115, 115, 119, 119, 132, 132, 143, 143, 147, 147, 152, 152, 156, 156, 159, 159, 165, 165, 167, 167, 169, 169, 174, 174, 177, 177, 181, 181, 188, 188, 193, 193, 194, 194, 195, 195, 198, 198, 200, 200, 202, 202, 203, 203, 205, 205, 208, 208, 210, 210, 210, 210, 212, 212, 218, 218, 219, 219, 220, 220, 222, 222, 228, 228, 229, 229, 233, 233, 234, 234, 239, 239, 243, 243, 246, 246], "q = (0, 0, 1/2)": [40, 40, 48, 48, 56, 56, 58, 58, 67, 67, 71, 71, 73, 73, 77, 77, 86, 86, 87, 87, 92, 92, 93, 93, 100, 100, 103, 103, 108, 108, 109, 109, 112, 112, 117, 117, 134, 134, 136, 136, 144, 144, 154, 154, 158, 158, 161, 161, 162, 162, 167, 167, 171, 171, 173, 173, 177, 177, 184, 184, 185, 185, 190, 190, 195, 195, 196, 196, 201, 201, 202, 202, 202, 202, 203, 203, 205, 205, 206, 206, 210, 210, 210, 210, 214, 214, 218, 218, 218, 218, 219, 219, 221, 221, 228, 228, 229, 229, 233, 233, 234, 234, 240, 240, 244, 244, 245, 245], "q = (1/2, 0, 1/2)": [43, 43, 46, 46, 52, 52, 58, 58, 66, 66, 72, 72, 78, 78, 81, 81, 83, 83, 87, 87, 90, 90, 91, 91, 96, 96, 105, 105, 111, 111, 111, 111, 114, 114, 116, 116, 134, 134, 136, 136, 144, 144, 153, 153, 160, 160, 161, 161, 162, 162, 164, 164, 172, 172, 174, 174, 177, 177, 183, 183, 186, 186, 190, 190, 195, 195, 196, 196, 201, 201, 202, 202, 202, 202, 203, 203, 204, 204, 207, 207, 210, 210, 210, 210, 214, 214, 218, 218, 218, 218, 219, 219, 221, 221, 228, 228, 229, 229, 233, 233, 234, 234, 240, 240, 244, 244, 245, 245], "q = (0, 1/2, 1/2)": [60, 60, 68, 68, 70, 70, 71, 71, 85, 85, 85, 85, 88, 88, 89, 89, 91, 91, 93, 93, 96, 96, 98, 98, 101, 101, 104, 104, 111, 111, 113, 113, 118, 118, 120, 120, 128, 128, 129, 129, 134, 134, 135, 135, 142, 142, 148, 148, 167, 167, 168, 168, 172, 172, 175, 175, 179, 179, 180, 180, 182, 182, 185, 185, 189, 189, 190, 190, 194, 194, 194, 194, 196, 196, 197, 197, 204, 204, 205, 205, 206, 206, 207, 207, 209, 209, 210, 210, 212, 212, 212, 212, 217, 217, 217, 217, 226, 226, 227, 227, 233, 233, 233, 233, 243, 243, 243, 243], "q = (0, 1/2, 0)": [62, 62, 64, 64, 69, 69, 71, 71, 83, 83, 85, 85, 86, 86, 87, 87, 90, 90, 94, 94, 97, 97, 100, 100, 101, 101, 102, 102, 111, 111, 118, 118, 119, 119, 120, 120, 126, 126, 131, 131, 133, 133, 134, 134, 139, 139, 147, 147, 168, 168, 169, 169, 173, 173, 175, 175, 181, 181, 181, 181, 184, 184, 184, 184, 189, 189, 189, 189, 192, 192, 194, 194, 196, 196, 199, 199, 203, 203, 205, 205, 206, 206, 207, 207, 208, 208, 211, 211, 213, 213, 213, 213, 215, 215, 216, 216, 224, 224, 226, 226, 236, 236, 236, 236, 241, 241, 242, 242], "q = (1/2, 1/2, 0)": [63, 63, 63, 63, 71, 71, 71, 71, 84, 84, 84, 84, 87, 87, 87, 87, 95, 95, 95, 95, 97, 97, 97, 97, 101, 101, 101, 101, 114, 114, 114, 114, 119, 119, 119, 119, 129, 129, 129, 129, 134, 134, 134, 134, 143, 143, 143, 143, 168, 168, 168, 168, 174, 174, 174, 174, 181, 181, 181, 181, 183, 183, 183, 183, 190, 190, 190, 190, 193, 193, 193, 193, 197, 197, 197, 197, 204, 204, 204, 204, 207, 207, 207, 207, 210, 210, 210, 210, 213, 213, 213, 213, 215, 215, 215, 215, 226, 226, 226, 226, 236, 236, 236, 236, 241, 241, 241, 241], "q = (1/2, 1/2, 1/2)": [63, 63, 63, 63, 71, 71, 71, 71, 85, 85, 85, 85, 88, 88, 88, 88, 93, 93, 93, 93, 97, 97, 97, 97, 101, 101, 101, 101, 112, 112, 112, 112, 119, 119, 119, 119, 128, 128, 128, 128, 135, 135, 135, 135, 145, 145, 145, 145, 167, 167, 167, 167, 174, 174, 174, 174, 180, 180, 180, 180, 184, 184, 184, 184, 189, 189, 189, 189, 194, 194, 194, 194, 197, 197, 197, 197, 204, 204, 204, 204, 207, 207, 207, 207, 210, 210, 210, 210, 212, 212, 212, 212, 217, 217, 217, 217, 227, 227, 227, 227, 233, 233, 233, 233, 243, 243, 243, 243]}, "dispersion_cm-1": {"(ζ, 0, 0)": {"ζ = 0": [0, 0, 0, 42, 44, 52, 59, 59, 65, 70, 71, 73, 77, 77, 80, 80, 83, "…", 239, 243, 243, 245, 246], "ζ = 1/4*": [11, 14, 19, 33, 42, 52, 52, 66, 67, 68, 70, 75, 77, 77, 79, "…", 239, 243, 243, 246, 246], "ζ = 1/2": [22, 22, 28, 28, 37, 37, 60, 60, 68, 68, 77, 77, 78, 78, 79, 79, 80, 80, 91, 91, 93, 93, 94, 94, 100, 100, 102, 102, 108, 108, "…", 233, 233, 234, 234, 239, 239, 243, 243, 246, 246]}, "(0, ζ, 0)": {"ζ = 0": [0, 0, 0, 42, 44, 52, 59, 59, 65, 70, 71, 73, 77, 77, 80, 80, 83, "…", 239, 243, 243, 245, 246], "ζ = 1/4*": [50, 58, 61, 64, 67, 74, 76, 77, 79, 80, 80, 80, 82, 84, 85, "…", 239, 241, 242, 243, 244], "ζ = 1/2": [62, 62, 64, 64, 69, 69, 71, 71, 83, 83, 85, 85, 86, 86, 87, 87, 90, 90, 94, 94, 97, 97, 101, 101, 101, 101, 103, 103, 111, 111, "…", 226, 226, 236, 236, 236, 236, 241, 241, 242, 242]}, "(0, 0, ζ)": {"ζ = 0": [0, 0, 0, 42, 44, 52, 59, 59, 65, 70, 71, 73, 77, 77, 80, 80, 83, "…", 239, 243, 243, 245, 246], "ζ = 1/4*": [21, 25, 39, 46, 47, 56, 57, 63, 67, 68, 68, 69, 75, 76, 79, "…", 239, 243, 244, 245, 246], "ζ = 1/2": [40, 40, 48, 48, 56, 56, 58, 58, 67, 67, 71, 71, 73, 73, 77, 77, 86, 86, 87, 87, 92, 92, 93, 93, 100, 100, 103, 103, 108, 108, "…", 233, 233, 234, 234, 240, 240, 244, 244, 245, 245]}}, "density_of_states": {"bin_width_cm-1": 20, "percent_of_modes": [0, 0, 3, 7, 12, 10, 6, 6, 10, 14, 18, 10, 4]}, "mean_frequency_cm-1": 159, "mean_frequency_by_element_cm-1": {"Sc": 180, "Te": 117}, "debye_temperature_of_the_mean_frequency_K": 304, "widest_gap_cm-1": 0, "zero_point_energy_meV_per_atom": 29.5, "vibrational_free_energy_meV_per_atom": {"50 K": 29, "100 K": 25, "200 K": 6, "298 K": -25, "600 K": -161, "1000 K": -402}, "vibrational_entropy_J_per_K_mol_atoms": {"50 K": 3.3, "100 K": 11.5, "200 K": 25.1, "298 K": 34.3, "600 K": 51.2, "1000 K": 63.8}, "isochoric_heat_capacity_J_per_K_mol_atoms": {"50 K": 7.2, "100 K": 16.3, "200 K": 22.2, "298 K": 23.6, "600 K": 24.6, "1000 K": 24.8}, "isochoric_specific_heat_at_298_K_J_per_g_K": 0.326, "mean_on_site_force_constant_N_per_m": {"Sc": 92, "Te": 120}, "rms_displacement_along_one_axis_at_298_K_Å": {"Sc": 0.092, "Te": 0.083}, "rms_displacement_along_one_axis_at_0_K_Å": {"Sc": 0.049, "Te": 0.036}, "rms_displacement_by_axis_at_298_K_Å": {"Sc": {"a": 0.091, "b": 0.098, "c": 0.087}, "Te": {"a": 0.084, "b": 0.08, "c": 0.085}}}, "ground_state": {"method": "r²SCAN", "program": "dft", "energy_above_hull_meV_per_atom": 0, "magnetic_order": "none"}, "notes_on_the_results": {"notes": ["The zone's boundary is listed only where a wave doubles the cell. The softest mode there has 60% of its kinetic energy on Te and 40% on Sc, and moves the atoms mostly along c.", "The spectrum has no gap wider than 6 cm⁻¹."]}, "run_times": {"this_property": ["r²SCAN single point, 168 runs: from 54 s (36 atoms, 64 k-points) to 8.9 min (72 atoms, 64 k-points) on 16 vCPUs (AMD EPYC), summing to 11 h.", "phonopy, phonon spectrum and thermal properties from given force constants (36 atoms): 2 s on 4 vCPUs (Intel Xeon).", "phonopy, phonon density of states from given force constants (36 atoms): 2 s on 4 vCPUs (Intel Xeon).", "phonopy, phonon dispersion from given force constants (36 atoms): 2 s on 4 vCPUs (Intel Xeon).", "Together these used 178 vCPU-hours."]}}